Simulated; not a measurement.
{"property": "capture of carriers at a defect's level", "host": "monoclinic HfO₂", "formula": "HfO2", "space_group": "P2_1/c", "defect": "Lu on a site of Hf next to Y on a site of Hf", "symbol": "Lu_Hf–Y_Hf", "level": "(0/-1)", "series": ["Capture at the levels of Lu_Hf–Y_Hf in monoclinic HfO₂", "Capture at the (0/-1) level of Lu_Hf in monoclinic HfO₂, alone and with a neighbouring defect", "Capture at the (0/-1) level of Y_Hf in monoclinic HfO₂, alone and with a neighbouring defect"], "method": "Every value is calculated by DFT, and not measured, in our plane-wave PAW DFT code. Each is under its method's name: the screened hybrid HSE06; DD-r²SCAN, which is r²SCAN with a share of 1/ε∞ = 0.22 of unscreened exact exchange; the middle-range hybrid HISS; or plain r²SCAN, whose gap is too narrow. The cell has 144 sites, on r²SCAN's lattice, with one mean-value k-point and smooth cutoffs centred on 510 eV (HSE06 and HISS) and 540 eV (DD-r²SCAN and r²SCAN). Each charge's start came from a search of many sites, shapes and spins in r²SCAN and HSE06, on an earlier build. HSE06 relaxed those starts. To find two states that a downhill path joins, one charge's structure is then given the other charge and relaxed. Each method relaxed both states at those spins, and followed each along the line through the minima, with closed shells kept unpolarised. Lower electronic states were searched for at both minima's structures, and not at the other points. The points take a looser SCF tolerance than the default, which moved a test's energy by under 0.2 meV. Where the carrier leaves its orbital on the defect, the difference of the two curves is extended as a straight line. Levels have Kumagai and Oba's correction (Phys. Rev. B 89, 195205), and count from that method's own band edges. The ions beyond the cell are added, as a second vibration that a point charge displaces, to the relaxation energies, Huang–Rhys factors, light, barriers and cross-sections. Cross-sections follow Alkauskas, Yan and Van de Walle (Phys. Rev. B 90, 075202), on each method's anharmonic curves. All take HSE06's electron–phonon coupling with the bands within 26 meV of the edge, uncorrected for the cell's charge, and a point charge's Sommerfeld factor at HSE06's harmonic mean mass. That analysis is by our own code. There is no spin–orbit coupling, dispersion term, vibrational entropy or narrowing of the gap by vibrations.", "lab_check": {"result": "This kind missed most of the marks that were set before it was compared with measurements. Only its levels passed. The figures are HSE06's, mostly for Si, Ge and GaN, and no gate oxide or silicon nitride was checked.", "levels": "Passed in HSE06 and DD-r²SCAN, and missed in the other two. 55 of 57 were found, and missed by 0.13 eV on average (10% of the gap), and by up to 0.67. DD-r²SCAN's missed by 0.13, HISS's by 0.18 and r²SCAN's by 0.28. Differences within a host missed by 0.14 eV, which is 90% of their mean size, though those over 0.2 eV had the right sign in 93% of pairs. The only three in oxides (Ga₂O₃ and ZnO) were all about 0.4 eV too shallow (34 to 71% of their depth). HSE06's gaps of GaN and AlN are 8% too narrow, and the other hybrids' 5 to 16% too wide. Oxides' gaps may be further off.", "relaxation_energies": "Missed. 20 were too large by 0.17 eV on average (53% of the measured mean), as an offset and not a factor, and the other hybrids' were larger still. In GaN about 0.07 eV of that comes from how the measured ones are defined. Changes within a host were good to 28%, and those over 0.1 eV had the right sign in 96% of pairs. Ten phonon energies were 37% too low, largely as they leave out the ions beyond the cell.", "light": "Missed. All 16 energies were too low, by 0.45 eV on average (17%; DD-r²SCAN's missed by 12% and HISS's by 11%) and by up to 1.3 in ZnO, though changes over 0.2 eV within a host all had the right sign. Ten widths in GaN were within 11% on average, but their order was unreliable.", "cross_sections": "Missed badly. 30 of 44 got a value. The 16 that release under three times their relaxation energy were off by a median factor of 10, and by up to 10⁵. The other 14 were off by a median factor of about 6,000, and by up to 10¹⁰ or more, nearly all too low, as were all 7 at attractive centres.", "barriers": "Missed. The cross-sections' own had a value for only 11, which missed by 0.02 eV on average, or as much as their size. Of the 16 classical barriers on the curves, 8 were under 0.1 eV, and the rest were 0.12 to 2.3 eV. So a high barrier or a small cross-section here doesn't show that the real capture is slow."}, "known_error": "A random sample, of 69 levels of 25 defects, was repeated in HSE06 in a cell about twice as large, at one k-point. In gaps over 2 eV the levels moved by 0.3% of the gap on average, the relaxation energies by 1.5% of their mean and the barriers by 5% of theirs. In narrower gaps those were 1.3%, 7% and 27%, the last mostly in a few cases. Cross-sections typically moved under twofold, but at worst by over 10⁵ (in Ge). By the later, fuller set of those repeats, about one in nine distances between the minima, and one in seven Huang–Rhys factors, moved by 10% or more. Searching 26 crossings in all coordinates changed their barriers by about 20% of their mean, and lowered 5 by over 0.1 eV. In a small cell, VASP's HSE06 repeated 172 sums of the two relaxation energies to 0.3% of their mean in the wider gaps, and to 0.5% in the narrower. In one more it ended in another electronic state, and was 55% higher. A barrier that rests on an extended curve is rough. Searching 61 defects again, with three times the random moves, found a lower state at 7 of their 183 stable charges (4%).", "definitions": "Q is the mass-weighted distance along the straight line from the higher charge's minimum (x = 0) to the lower's (x = 1). A charge's relaxation energy is its energy at the other's structure above its own minimum. Its phonon energy is from the cell's curvature along Q about that minimum, and its Huang–Rhys factor counts the phonons in its relaxation. A barrier on the curves is the least classical energy at which the two states meet, with the carrier at its band's edge. Tunnelling or a crossing off the line can make a real activation energy far lower, and a repulsive centre's field adds to it. Marcus's is (released − λ)²/4λ, for the mean relaxation energy λ, where the two are within twofold. A capture is inverted if it releases more than the final charge's relaxation energy. Light's energies are vertical ones, between the level and that band's edge. They're given where they lie in the gap and both charges keep the carrier on the defect, and don't show that it glows. A width is at half height, for a Gaussian. It takes one vibration along the line for all those in the cell, and so is narrower than they would give wherever soft and stiff ones both take part. A cross-section is for direct capture by many phonons alone, into one final structure, and is the coefficient over √(3kT/m), with the density-of-states mass. It leaves out capture through excited or hydrogen-like states, other vibrations, Auger capture and light, so a real one can be far larger. The carrier is taken to be in its band, though many oxides trap holes by themselves. A host's atom between the sites, with an empty site beside it, has sometimes just swung aside by about 1 Å, with its bonds whole. A small v is a vacancy.", "notes_with_values_in_HSE06_unless_they_name_another_method": ["In this host HSE06 traps a hole with no defect, about 0.11 eV from its band's edge. So a defect binds one only by as much as its level is deeper than that.", "Some of these results are doubtful; see the notes after them."], "band_gap_eV": {"HSE06": 5.72, "DD-r²SCAN": 6.58, "HISS": 6.58, "r²SCAN": 4.59}, "level_above_valence_band_eV": {"HSE06": 1.42, "DD-r²SCAN": 1.58, "HISS": 1.88, "r²SCAN": 0.31}, "distance_between_the_minima_u½Å": {"HSE06": 6.02, "DD-r²SCAN": 5.99, "HISS": 5.98, "r²SCAN": 6.12}, "longest_move_of_an_atom_Å": {"HSE06": 0.79, "DD-r²SCAN": 0.8, "HISS": 0.82, "r²SCAN": 0.79}, "part_of_each_relaxation_energy_from_ions_beyond_the_cell_eV": 0.28, "states": [{"charge": 0, "net_spin_μB": 0, "structure_in_HSE06": "One Lu lies on a 7-fold site of Hf, with 7 O at 2.13 to 2.31 Å. One Y lies on a 7-fold site of Hf, with 7 O at 2.16 to 3.05 Å. Those two atoms are 3.62 Å apart. Of the host's other atoms, these have drawn together: O–O from 2.79 to 1.45 Å.", "relaxation_is_a_rough_one_from_an_extended_curve_in": "HSE06, DD-r²SCAN, HISS and r²SCAN", "relaxation_energy_eV": {"HSE06": 2.39, "DD-r²SCAN": 2.55, "HISS": 3.35, "r²SCAN": 2.46}, "phonon_energy_meV": {"HSE06": 82, "DD-r²SCAN": 81, "HISS": 89, "r²SCAN": 71}, "Huang_Rhys_factor": {"HSE06": 29.0, "DD-r²SCAN": 31.0, "HISS": 38.0, "r²SCAN": 34.0}}, {"charge": -1, "net_spin_μB": 1, "structure_in_HSE06": "One Lu lies on a 7-fold site of Hf, with 7 O at 2.15 to 2.28 Å. One Y lies on a 7-fold site of Hf, with 7 O at 2.16 to 2.34 Å. Those two atoms are 3.59 Å apart.", "relaxation_energy_eV": {"HSE06": 4.24, "DD-r²SCAN": 4.52, "HISS": 4.73, "r²SCAN": 4.11}, "phonon_energy_meV": {"HSE06": 31, "DD-r²SCAN": 32, "HISS": 33, "r²SCAN": 28}, "Huang_Rhys_factor": {"HSE06": 130.0, "DD-r²SCAN": 140.0, "HISS": 140.0, "r²SCAN": 140.0}}], "electron_capture": {"reaction": "Lu_Hf–Y_Hf(0) + e⁻ → Lu_Hf–Y_Hf(-1)", "centre": "neutral", "energy_released_eV": {"HSE06": 4.3, "DD-r²SCAN": 5.0, "HISS": 4.69, "r²SCAN": 4.28}, "barrier_rests_on_an_extended_curve_in": "HSE06, DD-r²SCAN and HISS", "barrier_on_the_curves_eV": {"HSE06": "0.0 to 0.1, by where the extension begins", "DD-r²SCAN": 0.03, "HISS": 0.0, "r²SCAN": 0.0}, "Marcus's_barrier_eV": {"HSE06": 0.07, "DD-r²SCAN": 0.15, "HISS": 0.03, "r²SCAN": 0.08}, "emitted_light_eV": {"HSE06": 0.06, "DD-r²SCAN": 0.48, "r²SCAN": 0.17}, "no_cross_section": "No usable electron–phonon coupling was obtained."}, "hole_capture": {"reaction": "Lu_Hf–Y_Hf(-1) + h⁺ → Lu_Hf–Y_Hf(0)", "centre": "attractive", "energy_released_eV": {"HSE06": 1.42, "DD-r²SCAN": 1.58, "HISS": 1.88, "r²SCAN": 0.31}, "barrier_rests_on_an_extended_curve_in": "r²SCAN", "Marcus's_barrier_eV": {"HSE06": 0.27, "DD-r²SCAN": 0.27, "HISS": 0.29, "r²SCAN": 0.68}, "absorbed_light_that_frees_the_carrier_eV": {"HSE06": 5.66, "DD-r²SCAN": 6.1, "r²SCAN": 4.42}, "doubts_on_the_cross_section": "The coupling was taken at a minimum beyond the stretch over which the curves follow one orbital, so it may be another orbital's. An attractive centre often captures much faster through its hydrogen-like states.", "direct_multiphonon_cross_section_at_300_K_cm²": {"HSE06": 1.9e-21, "DD-r²SCAN": 3.5e-21, "HISS": 6.6e-23, "r²SCAN": 6.9e-24}, "its_range_among_the_hybrids_in_decades": 1.7, "in_HSE06": {"coupling_eV_per_u½Å": 0.041, "coupling_taken_at": "Lu_Hf–Y_Hf(0)", "Sommerfeld_factor_at_300_K": 15.0, "coefficient_at_300_K_cm³_per_s": 1.3e-14, "cross_section_cm²": {"150 K": "under 1e-24", "450 K": 8.2e-19}, "its_activation_energy_near_300_K_eV": 0.45}}, "agreement_between_methods": {"the_level_lies": {"in the gap's lower half": "HSE06, DD-r²SCAN, HISS and r²SCAN"}, "the_lower_barrier_on_the_curves_is": {"the electron's": "DD-r²SCAN, HISS and r²SCAN"}, "the_electron's_capture_is": {"inverted": "HSE06, DD-r²SCAN and r²SCAN", "not inverted": "HISS"}, "the_hole's_capture_is": {"not inverted": "HSE06, DD-r²SCAN, HISS and r²SCAN"}, "range_of_λ_among_the_hybrids_as_percent_of_its_mean": 20}, "atoms_in_HSE06": {"orbital_that_takes_the_carrier": "By Löwdin's projections at x = 0.43 and one k-point, which can make like atoms differ, it has 43% on O7 (mostly p) and 35% on O12 (mostly p), and 3% on the half of the atoms that is furthest from the defect.", "bonds_and_near_distances_that_change_most_Å_from_0_to_-1": ["O12–O7 1.455 → 2.782", "O7–Y1 3.048 → 2.341", "Hf3–O12 2.230 → 2.011", "Hf1–O12 2.240 → 2.026", "Hf1–O14 2.077 → 2.198", "Hf3–O16 2.130 → 2.243"], "columns": "atom | place at x = 0, in Å from the defect's middle | move to x = 1, in Å | moments at x = 0 and 1, in μB | Bader charges likewise", "nearest_atoms": ["Lu1 | -0.25 -1.20 1.33 | 0.03 0.08 0.07 | 0.00 0.01 | 2.21 2.23", "Y1 | 0.25 1.20 -1.33 | 0.05 -0.01 0.03 | 0.00 0.01 | 2.25 2.26", "O1 | -0.86 -2.63 -0.14 | 0.02 0.03 0.03 | 0.00 0.00 | -1.41 -1.41", "O2 | 2.10 2.17 -0.80 | 0.06 0.09 -0.11 | 0.00 0.00 | -1.38 -1.37", "O3 | -0.44 2.68 -2.75 | 0.01 0.01 0.00 | 0.00 0.00 | -1.41 -1.42", "O4 | 1.67 -2.14 1.67 | 0.02 0.07 -0.05 | 0.00 0.04 | -1.37 -1.36", "O5 | 1.47 -0.49 -1.92 | 0.02 -0.01 -0.03 | 0.00 0.03 | -1.38 -1.36", "O6 | -1.29 -2.64 2.60 | -0.01 -0.01 0.00 | 0.00 0.00 | -1.41 -1.41", "O7 | 1.03 0.56 1.55 | 0.13 -0.05 -0.78 | 0.00 0.77 | -0.75 -0.85", "O8 | -1.29 -0.01 -0.24 | -0.06 0.01 0.00 | 0.00 0.00 | -1.43 -1.43", "O9 | -1.71 0.11 2.45 | -0.07 0.02 -0.03 | 0.00 0.00 | -1.42 -1.42", "O10 | -0.84 2.74 -0.01 | -0.01 -0.01 -0.01 | 0.00 0.01 | -1.41 -1.41", "O11 | -0.88 0.04 -2.96 | 0.01 0.00 0.01 | 0.00 0.00 | -1.41 -1.41", "O12 | 0.92 0.03 2.90 | -0.31 -0.40 0.45 | 0.00 0.01 | -0.77 -1.36", "Hf1 | 2.44 -1.50 3.49 | -0.12 0.05 0.03 | 0.00 0.00 | 2.75 2.76", "Hf2 | 2.88 1.62 1.02 | 0.04 0.01 -0.09 | 0.00 0.00 | 2.75 2.75", "Hf3 | -0.64 1.21 3.98 | 0.05 -0.09 0.01 | 0.00 0.00 | 2.77 2.76", "O13 | 1.63 3.14 1.64 | -0.07 -0.16 0.01 | 0.00 0.08 | -1.35 -1.33", "O14 | 3.96 -2.58 2.58 | -0.02 0.00 -0.01 | 0.00 0.00 | -1.39 -1.41", "O15 | 0.26 0.32 5.67 | -0.11 0.18 0.24 | 0.00 0.00 | -1.37 -1.36", "O16 | -1.65 2.65 5.17 | -0.01 0.02 0.01 | 0.00 0.00 | -1.41 -1.41"]}, "curves_in_HSE06": {"columns": "x | Q in u½Å | the cell's energy in eV above its own minimum, of Lu_Hf–Y_Hf(0) | of Lu_Hf–Y_Hf(-1). Brackets mark a point that the curve leaves out, as one charge's electrons are changing their state there or before it, and a dash one that wasn't obtained.", "points": ["-0.25 | -1.48 | 2.662 | –", "-0.19 | -1.17 | 1.447 | –", "-0.14 | -0.83 | 0.624 | –", "-0.10 | -0.59 | 0.291 | (4.771)", "0.00 | 0.00 | 0.000 | (3.958)", "0.14 | 0.86 | 0.349 | 2.357", "0.29 | 1.72 | 1.017 | 1.252", "0.43 | 2.58 | 1.654 | 0.669", "0.57 | 3.44 | 2.022 | 0.387", "0.71 | 4.30 | 2.094 | 0.255", "0.86 | 5.16 | 2.060 | 0.091", "1.00 | 6.02 | (2.045) | 0.000", "1.18 | 7.12 | (2.187) | 0.151", "1.36 | 8.20 | (2.605) | 0.608", "1.54 | 9.30 | (3.368) | 1.417", "1.73 | 10.40 | (4.531) | 2.623"]}, "host_crystal": {"primitive_cell_Å": ["5.1136 0.0000 -0.0068", "0.0000 5.1816 0.0000", "-0.8647 0.0000 5.2237"], "supercell_matrix": [[-1, 2, -1], [1, 2, 1], [2, -1, -1]], "nearest_image_Å": 12.4, "means_over_directions_in_r²SCAN": {"optical_permittivity": 4.55, "static_permittivity": 17.6, "mean_longitudinal_optical_phonon_meV": 83}, "masses_of_one_band_and_valley_in_HSE06": {"electron": {"density_of_states": 1.6, "harmonic_mean": 1.3}, "hole": {"density_of_states": 3.1, "harmonic_mean": 2.7}}}, "notes_on_the_results": {"notes_with_values_in_HSE06_unless_they_name_another_method": ["Lu_Hf–Y_Hf(-1) is never the lowest charge (a negative U), by at least 0.28 eV: 0 and -2 are equal at 1.13 eV from the valence band's edge.", "In HSE06 and HISS the carrier changes its orbital on the defect between the minima. The curves keep to one orbital, so barriers beyond that change are less sure.", "In HSE06, DD-r²SCAN, HISS and r²SCAN an atom moves by over 0.6 Å, so one straight vibration describes the change only roughly."]}, "run_times": ["HSE06 relaxation and search for lower electronic states in our DFT code, 3 runs (144 atoms): 38 to 77 s each on one H100.", "HSE06 in our DFT code: both charges' relaxations, the points of both curves, and the searches for lower electronic states (144 atoms): 380 s on one H100.", "HSE06 relaxation of the perfect supercell, and band edges in the primitive cell, in our DFT code (144 atoms): 19 s on one H200.", "HSE06 electron–phonon couplings with the band edges in our DFT code (144 atoms): 70 s on one H100.", "DD-r²SCAN in our DFT code: both charges' relaxations, the points of both curves, and the searches for lower electronic states (144 atoms): 461 s on one H100.", "DD-r²SCAN relaxation of the perfect supercell, and band edges in the primitive cell, in our DFT code (144 atoms): 17 s on one H200.", "HISS in our DFT code: both charges' relaxations, the points of both curves, and the searches for lower electronic states (144 atoms): 455 s on one H100.", "HISS relaxation of the perfect supercell, and band edges in the primitive cell, in our DFT code (144 atoms): 49 s on one H200.", "r²SCAN in our DFT code: both charges' relaxations, the points of both curves, and the searches for lower electronic states (144 atoms): 1,413 s on 32 vCPUs (Intel Xeon 6975P-C).", "r²SCAN relaxation of the perfect supercell, and band edges in the primitive cell, in our DFT code (144 atoms): 20 s on 32 vCPUs (AMD EPYC)."]}